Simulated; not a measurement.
{"formula": "ZrCo4Ag", "space_group": "F-43m", "property": "plasma frequency and Fermi velocity", "method": {"name": "r²SCAN", "program": "The DFT code and BoltzTraP2 26.3.1", "known_error": "In our tests on 28 metals, its plasma frequencies missed the measured ones by 13% in the median and were mostly too high, most of all in the magnets Fe and FeSn, at 1.7 and 2.6 times the measured."}, "notes": ["BoltzTraP2 interpolated the bands from 220 irreducible k-points. The sums over the Fermi surface are at 300 K, without spin–orbit coupling. The plasma frequency is Drude's, unscreened. All electrons are taken to have one mean free path λ, which isn't calculated. Correlations that make electrons heavier are left out.", "These are the figures of the magnetic order that is given, and can change much with that order.", "The remaining notes are on the crystal's structure and ground state.", "r²SCAN puts the magnetic metals Cr, Fe and Co too low in energy beside many of their compounds, so one that has been made can seem unstable, most of all where that element is among its competing phases.", "r²SCAN can give a metal moments that are too large, or that the real one lacks, and can choose the wrong order."], "structure": {"cell": {"a": 6.858}, "sites": [["Zr", "4a", 0, 0, 0], ["Co", "16e", 0.6257, 0.6257, 0.6257], ["Ag", "4c", 0.25, 0.25, 0.25]], "relaxed_in": "r²SCAN", "starting_structure": "a calculated one from the Alexandria database"}, "values": {"plasma_frequency_eV": 3.9, "rms_fermi_velocity_1e5_m_per_s": 2.72, "resistivity_times_mean_free_path_1e-16_ohm_m2": 10.4, "spin_polarisation_of_current_percent": 36}, "ground_state": {"method": "r²SCAN", "program": "dft", "energy_above_hull_meV_per_atom": 80, "magnetic_order": "ferromagnetic"}, "notes_on_the_results": {"notes": ["The mean plasma frequency is 3.21 eV for the majority spin and 2.21 eV for the minority spin, which add in squares. In these sums the two spins have 0.27 and 0.79 states per eV and atom, with root-mean-square velocities of 4.46 and 1.79 × 10⁵ m/s. With one relaxation time, the current's spin polarisation is 36%, in favour of the majority spin."]}, "run_times": {"this_property": ["r²SCAN single point with band energies, 2 runs (6 atoms, 10×10×10 k-mesh, spin-polarised): 12 s (bands at 45 k-points) and 47 s (bands at 104 k-points) on 4 vCPUs (AMD EPYC).", "r²SCAN single point with band energies, 3 runs (6 atoms, 10×10×10 k-mesh, spin-polarised): from 24 s (bands at 220 k-points) to 38 s (bands at 320 k-points) on 16 vCPUs, summing to 89 s.", "BoltzTraP2, band interpolation and Boltzmann transport, 3 runs (6 atoms, 13 bands): from 10 s (104 irreducible k-points) to 13 s (220 irreducible k-points) on 4 vCPUs (AMD EPYC), summing to 34 s.", "Together these used 30 vCPU-minutes."]}}